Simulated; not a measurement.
{"formula": "Na4PdPtH4", "space_group": "P4/mmm", "property": "orbital make-up of the electronic states", "method": {"name": "r²SCAN, with Löwdin's projections of the states", "program": "our DFT code", "known_error": "In our tests on 61 crystals, our DFT code and VASP agreed within 0.05 eV on a centre and 1 point on a share nine times in ten, but another choice of orbitals often changes a share by 10 to 60% of itself, and typically moves a centre by 0.1 eV, or by 0.3 for an early metal's d and 0.7 for a metal's p."}, "notes": ["Our DFT code projects the states on free atoms' orbitals, made orthogonal by Löwdin's method, and our own script averages over energy, so counts and shares are approximate.", "A shell's centre is the mean energy of the middle 80% of its filled states, over all its element's atoms, and its marks are the means around their 10% and 90% points. Its count includes its share of the bonds, so a formally empty shell has one too.", "Energies are from the Fermi level, and states are counted down to −12 eV. A shell may have gaps between its marks, so its centre is a mean and needn't be a level. Weight in a distant band can pull a mark far out, and the centre too.", "Densities of states are of both spins, and are converged to about 5%, except beside narrow peaks and in dips. Those at the Fermi level are averaged over about 0.1 eV, so beside a steep edge they take in its tail.", "These states are calculated without spin–orbit coupling, which would split Pt 5d."], "caution": "Some of these results are doubtful; see the notes after them.", "structure": {"cell": {"a": 3.57, "c": 11.109}, "sites": [["Na", "2g", 0, 0, 0.3654], ["Na", "2h", 0.5, 0.5, 0.1406], ["Pd", "1a", 0, 0, 0], ["Pt", "1d", 0.5, 0.5, 0.5], ["H", "2g", 0, 0, 0.1516], ["H", "2h", 0.5, 0.5, 0.3506]], "relaxed_in": "r²SCAN", "starting_structure": "a calculated one from the Materials Project"}, "values": {"filled_shells": {"Pd 4d": {"electrons_per_atom": 9.6, "centre_eV": -2.52, "lower_mark_eV": -4.1, "upper_mark_eV": -1.8}, "Pt 5d": {"electrons_per_atom": 9.4, "centre_eV": -2.37, "lower_mark_eV": -4.2, "upper_mark_eV": -1.4}, "H 1s": {"electrons_per_atom": 1.4, "centre_eV": -4.78, "lower_mark_eV": -7.1, "upper_mark_eV": -3.2}}, "states_at_the_fermi_level_per_eV_per_atom": 0.058, "mean_states_per_eV_per_atom_in_ranges_from_the_fermi_level": {"−1.5 to 0 eV": 0.14, "−0.3 to 0 eV": 0.039, "0 to 0.3 eV": 0.055, "0 to 1.5 eV": 0.086}, "shares_at_the_fermi_level_percent": {"Pt 5d": 14, "Pd 4d": 12, "H 1s": 9, "the rest": 64}, "states_at_the_fermi_level_per_eV_per_atom_of_its_element": {"Pd 4d": 0.067, "Pt 5d": 0.083, "H 1s": 0.014}}, "ground_state": {"method": "r²SCAN", "program": "our DFT code", "energy_above_hull_meV_per_atom": 1, "magnetic_order": "none"}, "notes_on_the_results": {"notes": ["Within 1.5 eV of the Fermi level the density of states, per eV and atom and averaged over about 0.1 eV, is highest (0.32) at the lower end of that range. Within 1.5 eV of the Fermi level it is lowest (0.037) at −0.15 eV.", "The rest of the states lies in shells that aren't named, such as most elements' outer s, or in no orbital, as between the atoms. At the Fermi level it is so large that the named shells are a poor description. Most metals' empty p shells aren't projected on, so their neighbours' counts and shares take in part of that weight."]}, "run_times": {"this_property": ["Our DFT code, r²SCAN single point with density of states (10 atoms, 400 k-points, 1,944-point k-mesh for the density of states): 11 s on 16 vCPUs (Intel Xeon)."]}}